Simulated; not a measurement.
{"formula": "Mg3Cu7Si4", "space_group": "C2/m", "property": "orbital make-up of the electronic states", "method": {"name": "r²SCAN, with Löwdin's projections of the states", "program": "our DFT code", "known_error": "In our tests on 61 crystals, our DFT code and VASP agreed within 0.05 eV on a centre and 1 point on a share nine times in ten, but another choice of orbitals often changes a share by 10 to 60% of itself, and typically moves a centre by 0.1 eV, or by 0.3 for an early metal's d and 0.7 for a metal's p."}, "notes": ["Our DFT code projects the states on free atoms' orbitals, made orthogonal by Löwdin's method, and our own script averages over energy, so counts and shares are approximate.", "A shell's centre is the mean energy of the middle 80% of its filled states, over all its element's atoms, and its marks are the means around their 10% and 90% points. Its count includes its share of the bonds, so a formally empty shell has one too.", "Energies are from the Fermi level, and states are counted down to −12 eV, or −17 for Si 3p. A shell may have gaps between its marks, so its centre is a mean and needn't be a level. Weight in a distant band can pull a mark far out, and the centre too.", "Densities of states are of both spins, and are converged to about 5%, except beside narrow peaks and in dips. Those at the Fermi level are averaged over about 0.1 eV, so beside a steep edge they take in its tail.", "The rest of the states lies in shells that aren't named, such as most elements' outer s, or in no orbital, as between the atoms. Most metals' empty p shells aren't projected on, so their neighbours' counts and shares take in part of that weight."], "structure": {"cell": {"a": 14.394, "b": 3.941, "c": 8.495, "beta": 124.55}, "sites": [["Mg", "2a", 0, 0, 0], ["Mg", "4i", 0.3233, 0, 0.3322], ["Cu", "2c", 0, 0, 0.5], ["Cu", "4i", 0.1349, 0, 0.3956], ["Cu", "4i", 0.3096, 0, 0.9732], ["Cu", "4i", 0.4973, 0, 0.7224], ["Si", "4i", 0.1111, 0, 0.8291], ["Si", "4i", 0.3239, 0, 0.7013]], "relaxed_in": "r²SCAN", "starting_structure": "a calculated one from the Alexandria database"}, "values": {"filled_shells": {"Cu 3d": {"electrons_per_atom": 9.7, "centre_eV": -3.79, "lower_mark_eV": -5.0, "upper_mark_eV": -2.6}, "Si 3p": {"electrons_per_atom": 3.7, "centre_eV": -3.68, "lower_mark_eV": -6.6, "upper_mark_eV": -0.7}}, "states_at_the_fermi_level_per_eV_per_atom": 0.26, "mean_states_per_eV_per_atom_in_ranges_from_the_fermi_level": {"−1.5 to 0 eV": 0.35, "−0.3 to 0 eV": 0.28, "0 to 0.3 eV": 0.26, "0 to 1.5 eV": 0.25}, "shares_at_the_fermi_level_percent": {"Si 3p": 49, "Cu 3d": 18, "the rest": 33}, "states_at_the_fermi_level_per_eV_per_atom_of_its_element": {"Cu 3d": 0.092, "Si 3p": 0.44}}, "ground_state": {"method": "r²SCAN", "program": "our DFT code", "energy_above_hull_meV_per_atom": 79, "magnetic_order": "none"}, "notes_on_the_results": {"notes": ["Within 1.5 eV of the Fermi level the density of states, per eV and atom and averaged over about 0.1 eV, is highest (0.42) at −1.30 eV. Within 1.5 eV of the Fermi level it is lowest (0.24) at +0.65 eV."]}, "run_times": {"this_property": ["Our DFT code, r²SCAN single point with density of states (14 atoms, 10×10×10 k-mesh, 18×18×18 k-mesh for the density of states): 93 s on 16 vCPUs (AMD EPYC)."]}}